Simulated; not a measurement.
{"formula": "Tm3Pt2Ga9", "space_group": "Immm", "property": "orbital make-up of the electronic states", "method": {"name": "r²SCAN, with Löwdin's projections of the states", "program": "our DFT code", "known_error": "In our tests on 61 crystals, our DFT code and VASP agreed within 0.05 eV on a centre and 1 point on a share nine times in ten, but another choice of orbitals often changes a share by 10 to 60% of itself, and typically moves a centre by 0.1 eV, or by 0.3 for an early metal's d and 0.7 for a metal's p."}, "notes": ["Our DFT code projects the states on free atoms' orbitals, made orthogonal by Löwdin's method, and our own script averages over energy, so counts and shares are approximate.", "A shell's centre is the mean energy of the middle 80% of its filled states, over all its element's atoms, and its marks are the means around their 10% and 90% points. Its count includes its share of the bonds, so a formally empty shell has one too.", "Energies are from the Fermi level, and states are counted down to −12 eV, or −17 for Tm 5d, Ga 4s and Ga 4p. A shell may have gaps between its marks, so its centre is a mean and needn't be a level. Weight in a distant band can pull a mark far out, and the centre too.", "Densities of states are of both spins, and are converged to about 5%, except beside narrow peaks and in dips. Those at the Fermi level are averaged over about 0.1 eV, so beside a steep edge they take in its tail.", "The rest of the states lies in shells that aren't named, such as most elements' outer s, or in no orbital, as between the atoms. Most metals' empty p shells aren't projected on, so their neighbours' counts and shares take in part of that weight.", "The d shell of Tm is wide enough to take in part of the neighbours' states, so its weight in the filled states and at the Fermi level can be too high.", "These states are calculated without spin–orbit coupling, which would split Pt 5d.", "The remaining notes are on the crystal's structure and ground state.", "Tm is calculated as trivalent, with its 4f electrons held in the core, so their moment and levels are left out. Its PAW file is pslibrary's, regenerated with an added f projector that was set by agreement with VASP.", "The ground state's values with spin–orbit coupling are our DFT code's without it, plus the changes that VASP finds in r²SCAN, since our DFT code can't add it with our PAW files that hold 4f electrons in the core."], "structure": {"cell": {"a": 4.145, "b": 9.927, "c": 12.133}, "sites": [["Tm", "2a", 0, 0, 0], ["Tm", "4i", 0, 0, 0.3233], ["Pt", "4h", 0, 0.2252, 0.5], ["Ga", "2d", 0.5, 0, 0.5], ["Ga", "8l", 0, 0.2807, 0.1306], ["Ga", "8l", 0, 0.376, 0.332]], "relaxed_in": "r²SCAN", "starting_structure": "a calculated one from the Materials Project"}, "values": {"filled_shells": {"Tm 5d": {"electrons_per_atom": 2.2, "centre_eV": -2.82, "lower_mark_eV": -7.8, "upper_mark_eV": -0.4}, "Pt 5d": {"electrons_per_atom": 8.9, "centre_eV": -4.03, "lower_mark_eV": -5.9, "upper_mark_eV": -2.1}, "Ga 4s": {"electrons_per_atom": 1.0, "centre_eV": -7.19, "lower_mark_eV": -10.4, "upper_mark_eV": -2.3}, "Ga 4p": {"electrons_per_atom": 2.2, "centre_eV": -3.85, "lower_mark_eV": -8.6, "upper_mark_eV": -0.9}}, "states_at_the_fermi_level_per_eV_per_atom": 0.27, "mean_states_per_eV_per_atom_in_ranges_from_the_fermi_level": {"−1.5 to 0 eV": 0.38, "−0.3 to 0 eV": 0.28, "0 to 0.3 eV": 0.25, "0 to 1.5 eV": 0.27}, "shares_at_the_fermi_level_percent": {"Tm 5d": 39, "Ga 4p": 38, "Pt 5d": 8, "Ga 4s": 8, "the rest": 6}, "states_at_the_fermi_level_per_eV_per_atom_of_its_element": {"Tm 5d": 0.49, "Pt 5d": 0.16, "Ga 4s": 0.035, "Ga 4p": 0.16}}, "ground_state": {"method": "r²SCAN", "program": "our DFT code", "energy_above_hull_meV_per_atom": 21, "magnetic_order_without_4f_moments": "none"}, "notes_on_the_results": {"notes": ["Within 1.5 eV of the Fermi level the density of states, per eV and atom and averaged over about 0.1 eV, is highest (0.50) at −1.25 eV. Within 1.5 eV of the Fermi level it is lowest (0.23) at +1.00 eV."]}, "run_times": {"this_property": ["Our DFT code, r²SCAN single point with density of states (14 atoms, 9×9×9 k-mesh, 17×17×17 k-mesh for the density of states): 2.0 min on 16 vCPUs (AMD EPYC)."]}}